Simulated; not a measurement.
{"formula": "Ti2O3", "space_group": "R-3c", "property": "relaxed structure and ground state", "method": {"name": "AM05", "program": "VASP 6.6.1", "in_general": "The crystal is relaxed with density functional theory in VASP, a plane-wave PAW code, using AM05, a GGA functional, with spin. DFT starts from a learned potential's guess (PET-MAD or PET-OMat) where that lies near the starting structure, and from the starting structure too where the guess goes far. A few collinear magnetic orders are tried wherever a moment survives, and the relaxation keeps the starting symmetry unless such an order lowers it. All this is at 0 K, for perfectly ordered crystals, without zero-point energy, spin–orbit coupling, a Hubbard U or long-range dispersion forces. VASP gives the energies, forces and stresses, and our own optimiser moves the atoms and the cell, with the stress corrected for the finite cutoff."}, "structure": {"cell": {"a": 5.04, "c": 13.882}, "sites": [["Ti", "12c", 0, 0, 0.1548], ["O", "18e", 0.3119, 0, 0.25]], "relaxed_in": "AM05", "starting_structure": "a measured one from the Crystallography Open Database", "before_relaxation": {"space_group": "R-3c", "cell": {"a": 5.149, "c": 13.642}, "sites": [["Ti", "12c", 0, 0, 0.155], ["O", "18e", 0.317, 0, 0.25]]}}, "values": {"volume_Å3_per_atom": 10.18, "density_g_per_cm3": 4.69, "band_gap_eV": 0.0, "magnetic_order": "none"}, "measured": ["Measured at an unlisted temperature: a = 5.149 Å and c = 13.642 Å (Zeitschrift für Kristallographie 117, 235, 1962; COD 9008082). The relaxed volume is 2.5% smaller. In the measured cell, the relaxed fractional coordinates put every atom within 0.03 Å of its measured place."], "notes_on_the_results": {"notes": ["Relaxed Ti₂O₃: space group R-3c, 10 atoms in the primitive cell, 10.18 Å³ per atom, 4.69 g/cm³", "Neighbours: Ti has 6 O (3 at 2.00 and 3 at 2.05 Å) [TiO₆ octahedron, angles 83 to 98°]. O has 4 Ti (2 at 2.00 and 2 at 2.05 Å). The shortest Ti–Ti distance is 2.64 Å.", "Elemental O couldn't be calculated in AM05, so there is no formation energy.", "Magnetism: no moments. No lower state came from starting with parallel or opposed spins.", "Band gap (AM05): none, so it is a metal. The density of states at the Fermi level, averaged over about 0.1 eV, is 0.42 per eV per atom."]}, "run_times": {"this_calculation": ["VASP, AM05 single point, 8 runs (10 atoms): from 17 s (5×5×5 k-mesh, light settings) to 62 s (448 k-points) on 16 vCPUs, summing to 5.2 min.", "VASP, AM05 single point, 2 runs (20 atoms, 100 k-points, spin-polarised, light settings): 2.7 to 3.0 min each on 32 vCPUs (AMD EPYC).", "The learned potential PET-OMat, finite-difference Hessian to precondition DFT's relaxation (10 atoms): 13 s on 4 vCPUs (AMD EPYC).", "VASP, AM05 relaxation (10 atoms, 6×6×6 k-mesh, 4 steps): 2.0 min on 16 vCPUs (AMD EPYC).", "VASP, AM05 single point with band energies (10 atoms, 448 k-points, bands at 162 k-points): 2.4 min on 16 vCPUs (AMD EPYC).", "Together these used 5.6 vCPU-hours."]}}